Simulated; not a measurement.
{"material": "amorphous SiO₂/largely crystalline HfO₂ with an oxide layer of 50% Mg and 50% Sr", "family": "dipole layers between amorphous silica and largely crystalline hafnia", "design": {"dopant": "Mg", "codopant": "Sr", "share": 50}, "added_cations_1e14_per_cm2": {"Mg": 3.63, "Sr": 3.63}, "method": "Learned potentials made this structure. NEP89 quenched the two films, and PET-MAD relaxed them, and then, with every mass set to 25 u, melted the middle of the stack at 5000 K, held it at 3200 K for 4.5 ps, cooled it to 1400 K in 9 ps and then to 100 K, and relaxed it. r²SCAN at 500 eV (PAW, Γ point, dipole correction) then relaxed it for up to 12 steps, towards 0.12 eV/Å. Atoms tagged 0 stayed where the potentials put them, and those tagged 2 moved as one body. The undoped stacks' and crystalline oxides' values were calculated beforehand in the DFT code, with the same PAW files. A threshold shift is the vacuum step of a blank, which is the same stack with a layer of HfO₂, less this stack's.", "check_against_measurements": "This method missed its check: for six elements, differences between mean shifts were 0.32 V off, where 0.25 was allowed and predicting no change gives 0.44. That supports a large change's direction, and not its size. The other quantities are unchecked. Measured with Sr alone, in other stacks: the most negative of five caps of unknown dose (Kirsch et al., Applied Physics Letters, 2008), whose shifts were 0.25 to 0.6 V in size (Sivasubramani et al., VLSI Symposium 2007).", "limits": "There is no silicon channel, gate metal or fixed charge, and the layer was put at the interface by hand. The potentials have no explicit long-range electrostatics. PET-MAD's energies favour large dipoles more than r²SCAN's do, so it probably exaggerates differences between layers. The slab's free faces can set its gap. The melt's height is fixed by an assumed volume for each oxide, which the added thickness mostly repeats.", "note": "This is one small glass. Its step scatters from glass to glass by 0.6 to 1.2 V, depending on the layer, so only the mean of many is a prediction. A state's shares are as the DFT code divides it among the atoms, and another division would give other shares.", "zero_of_the_shifts": "The blank only adds HfO₂ to HfO₂, which should shift nothing, yet its vacuum step lies 0.26 ± 0.05 V from that of the stack with no layer, for an unknown cause. So the zero of these shifts is unsure by about that much, and those from the blank were mostly more negative than the measured ones.", "threshold_shift_of_all_cells_V": {"mean": -0.717, "standard_error": 0.08, "cells": 128, "mean_from_the_stack_with_no_layer": -0.452}, "r2SCAN": {"vacuum_step_hafnia_less_silica_eV": -0.39, "slab_gap_eV": 3.729, "highest_filled_state_shares": {"O": 0.94, "Si": 0.0, "Hf": 0.06, "Mg": 0.0, "Sr": 0.0}, "lowest_empty_state_shares": {"O": 0.52, "Si": 0.07, "Hf": 0.32, "Mg": 0.04, "Sr": 0.05}, "threshold_shift_V": -1.287, "largest_force_left_eV_per_angstrom": 0.099, "dopants": {"Mg": {"effective_coordination_number": 4.17, "oxygen_bond_angstrom": 1.983, "share_of_its_oxygens_on_Si": 0.53, "share_of_its_oxygens_on_Hf": 0.47}, "Sr": {"effective_coordination_number": 4.74, "oxygen_bond_angstrom": 2.534, "share_of_its_oxygens_on_Si": 0.41, "share_of_its_oxygens_on_Hf": 0.59}}, "Si_O_Si_bridges": 43, "oxygens_on_one_Si": 10, "O_O_bonds": 0}, "structure_from_the_learned_potentials": {"cell_angstrom": [10.5, 10.5, 29.0], "elements": "O O O O Si O O Si Si Si O O Si O O O O Si Si O O O O O Si Si O Si O O O O O Si Si Si O Si Si Si Si O O O O O O Si O O O O O O O O O O Si Si Si O O Si O O Si O O O Si O O O Hf O O Hf O O O Hf O O Hf O Hf Hf O O O O Hf Hf Hf O O O Hf Hf O O O O O O O Hf Hf Hf Hf O O Hf Hf O O O O Hf O O Hf Hf O Hf O Hf O O O Hf O O O O O O Hf O O O O O Mg O Sr Mg Sr O Sr O Mg Mg O O O O O Sr", "tags": "0100101111100111011011101001101010000000011100100110101000010000011011102121121212222122211211122112222222111111122211111211211212121212222212111111111111111111", "positions_angstrom": [[6.782, 2.084, 7.714], [7.986, 8.574, 11.103], [2.41, 1.189, 8.511], [6.141, 0.869, 5.474], [0.896, 5.28, 12.578], [6.708, 7.78, 6.743], [6.005, 6.636, 12.39], [0.121, 0.29, 11.647], [9.955, 5.146, 9.986], [8.027, 3.729, 11.686], [9.221, 2.662, 14.939], [4.824, 8.987, 5.595], [7.979, 6.825, 7.161], [3.867, 0.331, 10.74], [4.346, 5.874, 10.493], [0.778, 5.241, 10.938], [10.348, 5.186, 8.396], [2.523, 0.347, 9.886], [7.93, 7.516, 9.947], [9.706, 1.882, 8.117], [1.387, 0.9, 10.904], [8.031, 4.772, 12.944], [8.855, 6.264, 10.56], [5.014, 4.557, 7.911], [4.083, 9.763, 11.996], [10.426, 5.354, 6.781], [1.465, 5.712, 6.329], [9.767, 2.567, 13.448], [2.156, 9.314, 9.521], [2.702, 5.34, 8.607], [0.13, 1.139, 13.137], [10.083, 3.88, 6.224], [8.479, 2.32, 12.453], [9.359, 0.531, 8.951], [7.016, 2.098, 6.101], [4.957, 0.007, 6.202], [5.346, 5.989, 5.653], [6.513, 0.741, 8.571], [1.21, 9.049, 8.235], [5.143, 7.518, 6.262], [9.977, 2.309, 6.57], [6.361, 7.126, 9.754], [0.021, 9.304, 12.288], [0.193, 3.848, 13.136], [9.336, 6.486, 6.285], [7.905, 10.429, 8.59], [4.441, 8.391, 11.222], [2.366, 6.455, 7.48], [0.948, 1.643, 6.235], [5.203, 10.238, 13.023], [6.104, 1.307, 10.053], [7.331, 5.355, 7.35], [10.483, 6.61, 12.957], [8.602, 1.874, 5.761], [4.206, 3.398, 9.955], [1.222, 7.476, 8.025], [6.362, 3.542, 5.701], [3.753, 7.246, 7.126], [2.174, 0.802, 6.915], [5.323, 7.066, 11.016], [5.979, 4.816, 6.631], [10.334, 9.829, 8.51], [5.356, 10.391, 7.8], [4.13, 4.898, 9.228], [1.809, 9.721, 6.887], [2.278, 5.312, 13.323], [5.352, 2.596, 10.816], [3.577, 0.885, 6.095], [9.408, 0.618, 10.61], [4.864, 2.406, 12.324], [10.146, 8.119, 13.459], [8.545, 7.534, 8.48], [7.755, 5.602, 21.699], [3.624, 9.529, 18.064], [2.503, 6.721, 21.996], [9.528, 6.959, 19.86], [4.049, 3.169, 15.062], [9.505, 1.469, 21.997], [1.031, 9.869, 18.412], [7.753, 8.128, 21.507], [6.476, 4.732, 15.987], [4.253, 4.137, 23.096], [4.245, 2.881, 21.513], [6.004, 8.094, 23.459], [2.503, 1.472, 21.997], [2.458, 7.319, 19.773], [6.005, 6.72, 21.991], [4.253, 9.386, 23.094], [2.506, 5.287, 23.526], [0.288, 4.597, 18.373], [2.682, 9.741, 12.81], [0.75, 8.127, 21.51], [7.669, 8.247, 19.418], [2.429, 0.578, 17.49], [4.123, 2.749, 19.411], [6.007, 5.285, 23.519], [0.752, 2.878, 21.515], [9.121, 9.412, 18.774], [7.754, 2.782, 19.298], [6.004, 1.47, 21.996], [9.504, 2.842, 23.467], [2.501, 8.094, 23.465], [6.004, 0.034, 23.522], [2.505, 0.036, 23.523], [4.253, 0.355, 21.704], [7.753, 2.878, 21.512], [4.283, 1.656, 17.608], [9.41, 5.861, 17.838], [5.451, 2.929, 16.428], [1.002, 3.032, 19.342], [4.332, 8.097, 19.208], [0.15, 7.515, 17.515], [8.341, 10.042, 16.066], [0.753, 9.383, 23.094], [7.754, 9.382, 23.092], [9.504, 0.032, 23.524], [0.537, 8.606, 14.742], [2.52, 1.452, 19.777], [6.06, 9.3, 19.113], [9.968, 9.403, 16.924], [6.022, 6.75, 19.825], [7.754, 0.353, 21.705], [1.604, 10.297, 14.396], [6.156, 5.764, 17.843], [9.503, 8.091, 23.462], [0.699, 8.177, 19.392], [4.712, 7.054, 17.548], [7.755, 4.136, 23.092], [7.871, 4.69, 18.702], [9.503, 5.285, 23.521], [5.145, 4.059, 18.206], [0.754, 4.134, 23.098], [6.233, 1.475, 15.186], [6.003, 2.845, 23.464], [6.01, 1.944, 19.94], [0.754, 0.351, 21.704], [0.756, 5.6, 21.705], [2.502, 2.845, 23.469], [9.506, 6.719, 21.992], [4.245, 8.13, 21.51], [9.552, 2.051, 19.769], [4.253, 5.604, 21.704], [2.669, 4.066, 19.621], [7.701, 7.16, 17.682], [8.082, 1.413, 15.925], [3.19, 0.276, 15.418], [1.339, 4.241, 15.999], [8.186, 4.531, 14.986], [4.558, 4.721, 13.241], [1.528, 2.393, 17.509], [7.506, 10.208, 12.73], [8.58, 8.142, 13.721], [7.947, 6.724, 12.534], [4.632, 1.421, 14.032], [9.593, 5.337, 15.967], [6.596, 3.684, 10.967], [7.294, 2.178, 17.475], [0.682, 0.33, 16.106], [9.155, 3.819, 10.497], [5.717, 9.99, 16.803]]}, "structure_after_r2SCAN": {"cell_angstrom": [10.5, 10.5, 29.0], "elements": "O O O O Si O O Si Si Si O O Si O O O O Si Si O O O O O Si Si O Si O O O O O Si Si Si O Si Si Si Si O O O O O O Si O O O O O O O O O O Si Si Si O O Si O O Si O O O Si O O O Hf O O Hf O O O Hf O O Hf O Hf Hf O O O O Hf Hf Hf O O O Hf Hf O O O O O O O Hf Hf Hf Hf O O Hf Hf O O O O Hf O O Hf Hf O Hf O Hf O O O Hf O O O O O O Hf O O O O O Mg O Sr Mg Sr O Sr O Mg Mg O O O O O Sr", "tags": "0100101111100111011011101001101010000000011100100110101000010000011011102121121212222122211211122112222222111111122211111211211212121212222212111111111111111111", "positions_angstrom": [[6.782, 2.084, 7.714], [7.998, 8.596, 11.144], [2.41, 1.189, 8.511], [6.141, 0.869, 5.474], [1.108, 5.304, 12.459], [6.708, 7.78, 6.743], [6.049, 6.713, 12.363], [0.16, 0.33, 11.614], [10.008, 5.183, 9.982], [8.078, 3.749, 11.654], [9.425, 2.83, 14.853], [4.824, 8.987, 5.595], [7.979, 6.825, 7.161], [3.924, 0.352, 10.681], [4.395, 5.893, 10.464], [0.888, 5.253, 10.836], [10.348, 5.186, 8.396], [2.555, 0.342, 9.877], [7.985, 7.558, 9.966], [9.706, 1.882, 8.117], [1.435, 0.926, 10.88], [8.116, 4.836, 12.864], [8.966, 6.341, 10.57], [5.014, 4.557, 7.911], [4.187, 9.786, 11.93], [10.426, 5.354, 6.781], [1.465, 5.712, 6.329], [9.915, 2.651, 13.358], [2.168, 9.313, 9.511], [2.702, 5.34, 8.607], [0.246, 1.211, 13.081], [10.083, 3.88, 6.224], [8.585, 2.372, 12.428], [9.359, 0.531, 8.951], [7.016, 2.098, 6.101], [4.957, 0.007, 6.202], [5.346, 5.989, 5.653], [6.513, 0.741, 8.571], [1.21, 9.049, 8.235], [5.143, 7.518, 6.262], [9.977, 2.309, 6.57], [6.434, 7.114, 9.743], [0.051, 9.353, 12.248], [0.329, 3.914, 12.986], [9.336, 6.486, 6.285], [7.905, 10.429, 8.59], [4.501, 8.428, 11.116], [2.366, 6.455, 7.48], [0.948, 1.643, 6.235], [5.315, 10.256, 12.95], [6.121, 1.34, 10.029], [7.331, 5.355, 7.35], [10.854, 6.696, 12.864], [8.602, 1.874, 5.761], [4.221, 3.406, 9.94], [1.222, 7.476, 8.025], [6.362, 3.542, 5.701], [3.753, 7.246, 7.126], [2.174, 0.802, 6.915], [5.369, 7.096, 10.974], [5.979, 4.816, 6.631], [10.334, 9.829, 8.51], [5.356, 10.391, 7.8], [4.13, 4.898, 9.228], [1.809, 9.721, 6.887], [2.495, 5.24, 13.191], [5.366, 2.602, 10.798], [3.577, 0.885, 6.095], [9.445, 0.66, 10.59], [4.842, 2.416, 12.286], [10.345, 8.117, 13.408], [8.545, 7.534, 8.48], [8.078, 5.789, 21.458], [3.802, 9.649, 17.911], [2.826, 6.908, 21.754], [9.822, 7.236, 19.605], [4.216, 3.325, 15.004], [9.828, 1.656, 21.755], [1.168, 10.04, 18.319], [8.076, 8.315, 21.265], [6.729, 4.871, 15.772], [4.576, 4.324, 22.854], [4.568, 3.068, 21.271], [6.327, 8.281, 23.217], [2.826, 1.659, 21.756], [2.797, 7.387, 19.557], [6.328, 6.907, 21.749], [4.576, 9.573, 22.852], [2.829, 5.474, 23.284], [0.672, 4.903, 18.196], [2.775, 9.728, 12.72], [1.073, 8.314, 21.268], [7.944, 8.429, 19.177], [2.606, 0.742, 17.397], [4.438, 2.908, 19.198], [6.33, 5.472, 23.278], [1.075, 3.065, 21.273], [9.051, 9.788, 18.323], [8.06, 2.942, 19.068], [6.328, 1.657, 21.754], [9.827, 3.029, 23.226], [2.824, 8.281, 23.224], [6.327, 0.221, 23.281], [2.828, 0.223, 23.282], [4.576, 0.542, 21.462], [8.076, 3.065, 21.27], [4.537, 1.789, 17.416], [9.72, 6.039, 17.592], [5.707, 3.08, 16.254], [1.302, 3.283, 19.124], [4.631, 8.218, 18.996], [0.406, 7.732, 17.288], [8.636, 10.192, 15.509], [1.076, 9.57, 22.853], [8.077, 9.569, 22.851], [9.828, 0.22, 23.282], [0.715, 8.708, 14.66], [2.797, 1.627, 19.521], [6.278, 9.449, 18.989], [10.124, 9.555, 16.684], [6.342, 6.895, 19.573], [8.078, 0.54, 21.464], [1.753, 10.41, 14.28], [6.464, 5.929, 17.609], [9.826, 8.278, 23.22], [1.088, 8.273, 19.15], [5.034, 7.236, 17.297], [8.078, 4.323, 22.85], [8.204, 4.836, 18.423], [9.826, 5.472, 23.28], [5.457, 4.225, 18.016], [1.078, 4.321, 22.857], [6.422, 1.594, 15.0], [6.326, 3.032, 23.222], [6.324, 2.095, 19.708], [1.078, 0.538, 21.463], [1.079, 5.787, 21.464], [2.826, 3.032, 23.227], [9.829, 6.906, 21.751], [4.568, 8.317, 21.268], [9.868, 2.265, 19.519], [4.576, 5.791, 21.463], [3.005, 4.238, 19.398], [8.001, 7.326, 17.428], [8.292, 1.544, 15.724], [3.351, 0.449, 15.247], [1.728, 4.399, 15.759], [8.467, 4.681, 14.858], [4.793, 4.75, 13.166], [1.76, 2.582, 17.302], [7.66, 10.123, 13.066], [8.798, 7.977, 13.725], [7.982, 6.777, 12.479], [4.728, 1.459, 13.982], [9.929, 5.485, 15.751], [6.613, 3.692, 10.998], [7.531, 2.278, 17.278], [0.886, 0.475, 15.999], [9.17, 3.87, 10.445], [5.923, 10.238, 16.765]]}, "run_times": ["melt and quench of 2 cells with the learned potential PET-MAD, 64 runs (160 atoms): 1,977 to 6,755 s each on 4 vCPUs (AMD EPYC, Intel Xeon).", "r²SCAN relaxation, 128 runs (160 atoms): 87 to 1,146 s each on 16 vCPUs (AMD EPYC, Intel Xeon).", "HSE06 single point, 4 runs (160 atoms): 406 to 487 s each on 16 vCPUs (AMD EPYC)."]}